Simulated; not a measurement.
{"formula": "ZrTi2H4", "space_group": "Fd-3m", "property": "relaxed structure and formation energy", "method": {"name": "r²SCAN", "program": "dft", "known_error": "On compounds other than oxides and halides in our tests, it missed measured formation enthalpies by 0.06 eV per atom and volumes by 1.6% on average. Its competing phases and elements may have used one too. Put on one zero, their energies agreed within 0.13 meV per atom in nine of ten, but about one magnetic run in fifty ended in another state."}, "notes": ["A learned potential took the relaxation's first steps, and DFT finished it. No distortion of lower symmetry was looked for, except any that an order of spins or orbitals brings, so the crystal may be unstable against one.", "The hull is built from a list of measured and predicted phases of these elements, in the same method. Most of those were relaxed by a learned potential and then loosely by DFT, which in a few left the potential's cell as it was.", "In our tests the cohesive energies of 22 transition metals missed by 0.4 eV per atom on average, and a compound carries its elements' errors in proportion.", "The formation energy leaves out zero-point energy, which matters with so much hydrogen.", "The formation energy is relative to ω-Zr (lower in r²SCAN than its usual form), ω-Ti (lower in r²SCAN than its usual form) and H₂ molecules.", "Our list of phases has no other structure of this formula, so none was compared."], "caution": "Some of these results are doubtful; see the notes after them.", "structure": {"origin_choice": 2, "cell": {"a": 8.125}, "sites": [["Zr", "8a", 0.125, 0.125, 0.125], ["Ti", "16d", 0.5, 0.5, 0.5], ["H", "32e", 0.2696, 0.2696, 0.2696]], "relaxed_in": "r²SCAN", "before_relaxation": {"source": "a calculated one from the Materials Project", "space_group": "Fd-3m", "origin_choice": 2, "cell": {"a": 8.131}, "sites": [["Zr", "8a", 0.125, 0.125, 0.125], ["Ti", "16d", 0.5, 0.5, 0.5], ["H", "32e", 0.2693, 0.2693, 0.2693]]}}, "values": {"formation_energy_eV_per_atom": -0.531, "energy_above_hull_meV_per_atom": 0, "cohesive_energy_eV_per_atom": 4.02, "band_gap_eV": 0.0, "states_at_fermi_level_per_eV_per_atom": 0.05, "unenhanced_sommerfeld_coefficient_mJ_per_K2_per_mol_of_atoms": 0.12, "density_g_per_cm3": 4.73, "volume_Å3_per_atom": 9.58, "magnetic_order": "none", "dimensions_of_bonding": 3, "is_polar": false, "nearest_neighbours_Å": {"Ti–H": 1.89, "Zr–H": 2.03}, "neighbours": {"Zr": "4 H at 2.03 Å, 12 Ti at 3.37 Å and 4 Zr at 3.52 Å [ZrH₄ tetrahedron]", "Ti": "6 H at 1.89 Å, 6 Ti at 2.87 Å and 6 Zr at 3.37 Å [TiH₆ octahedron, angles 80 to 100°]", "H": "3 Ti at 1.89 Å and 1 Zr at 2.03 Å"}, "lowest_mixture_of_other_formulas": [{"formula": "TiH", "space_group": "P4_2/mmc", "share_of_atoms": 0.571, "formation_energy_eV_per_atom": -0.42, "structure_is_from": "the Materials Project"}, {"formula": "ZrH2", "space_group": "I4/mmm", "share_of_atoms": 0.429, "formation_energy_eV_per_atom": -0.633, "structure_is_from": "the Materials Project"}], "energy_above_that_mixture_meV_per_atom": -20}, "notes_on_the_results": {"notes": ["The states at the Fermi level are averaged over about 0.1 eV. Its bands overlap so little that this average may be what gives it most of them, so they and the Sommerfeld coefficient are only rough.", "The relaxed crystal is itself among the listed phases, one from the Materials Project, and the Materials Project or the COD lists a sample in its space group.", "No moments survive from a start with parallel spins.", "Any gap is under 0.05 eV, as the valence and conduction bands touch or nearly do.", "Its bands, in r²SCAN, touch or overlap only slightly, and that functional can close a real gap."]}, "run_times": {"relaxation_and_ground_state": ["r²SCAN single point, 3 runs (14 atoms): from 6 s (7×7×7 k-mesh) to 8 s (8×8×8 k-mesh) on 4 vCPUs (AMD EPYC), summing to 21 s.", "r²SCAN relaxation (14 atoms, 5×5×5 k-mesh, 5 steps): 9 s on 4 vCPUs (AMD EPYC).", "r²SCAN single point with band energies, 3 runs (14 atoms, 6×6×6 k-mesh): from 7 s (bands at 20 k-points) to 9 s (bands at 46 k-points) on 4 vCPUs (AMD EPYC), summing to 24 s.", "r²SCAN single point with band energies (14 atoms, 6×6×6 k-mesh, bands at 201 k-points): 7 s on 16 vCPUs (AMD EPYC).", "Together these used 5.5 vCPU-minutes."]}}